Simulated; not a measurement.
{"what": "Modifying a surface, as before an etch: added Br, on bare Ag(100)", "coverage": "12 Br atoms in the cell, which is 9.0 per nm², or 3/4 for each (1×1) cell of the unreconstructed face", "series": "The coverage changes, through 1, 4, 8, 12, 16 and 24 in the cell.", "method": "Plane-wave PAW DFT in our DFT code, with a smooth cutoff centred on 570 eV, a Γ-centred 3×3 mesh, a dipole correction, and Gaussian smearing of 0.2 eV, extrapolated to zero. Slabs and gases were relaxed in r²SCAN+rVV10. RPBE and rev-vdW-DF2 are single points on the r²SCAN+rVV10 structures and lattice, and of those only rev-vdW-DF2 has dispersion. The cell keeps the untreated lattice, so a modified layer can be strained. Energies have no zero-point, thermal or spin–orbit terms, and none is a barrier. Each slab's energy had a search for lower electronic states, spin-polarised ones included. Each gas is the lowest of a few shapes, in each functional's own lowest spin, which needn't be the measured ground state.", "starting_surface": "Ag₈₀, over 132.9 Å². The slab was cut from the bulk crystal, with 5 atomic layers. The lowest 2 are held at the bulk's places.", "search": "Basin hopping with short anneals, on the learned potentials PET-MAD-XS and PET-MAD-S (1.6), which have no spin, tried 24,587 structures, with the added atoms on the surface, in its bonds and beneath it. From the lowest, 400 more were tried on another learned potential. The lowest structures on like materials, at a lower coverage (repeated at other sites) and with other added elements were also tried here, first on a learned potential. The surface's own atoms could move, but none was added or lost. A structure didn't count if a molecule had come off, if two like added atoms had bonded, if one lay among the held atoms, or if it stood over 6 Å above the starting top. DFT calculated 20 of them and relaxed 11, with PET-MAD-S choosing the optimiser's steps. DFT ranked them without spin, apart from the few that had a search for lower states. The lowest in this cell needn't be the real surface's form, nor one that it can reach.", "known_errors": "This kind's check against measurements passed for structures, and missed for energies and levels. In r²SCAN+rVV10, 25 bond lengths of adatoms on metals, Si and Ge were off by a mean 1.3% (0.03 Å), and the commonest site was right in all 30 layers, though for I on Ni(100) the lowest structure was a rebuilt one, and not the measured overlayer. It overbound H, O, Cl and I on metals by a mean 12% of the bond to the free atom (0.41 eV in 14 cases, against a mark of 8%), and by 28% in the four with a halogen. On those 14, rev-vdW-DF2 erred by 12% and RPBE by 5%. They take the lowest calculated coverage, which can be below the measured one. In r²SCAN+rVV10, eight changes of a work function, ionisation energy or electron affinity were off by a mean 38% (0.51 eV, against a mark of 25%), and 11 of 12 measured signs were right. The largest error was 87% (2.6 eV), for O on diamond, where the search found a rebuilt layer that the real surface needn't have. Against nine measured enthalpies of reactions among main-group gases, the bare electronic energies were off by a mean 2% (0.16 eV) in r²SCAN+rVV10, 8% in RPBE, 5% in rev-vdW-DF2 and 2% in HSE06. Against four of tungsten's fluorides, which also lack spin–orbit coupling, r²SCAN+rVV10 overbound by a mean 7% (0.9 eV). Removal energies haven't been checked against measurements, and aren't etch rates. They can jump by several eV between coverages, with how well the hole heals. Of about 1,600 whose remaining atoms another calculation also reached, a fifth were over 10% lower with the rest in its lowest known form. RPBE's removal energies can be far below the others'. In one test each on Si, TiN and HfO₂, relaxing the slabs in RPBE at its own volume raised them by 1, 5 and 19% (up to 0.65 eV), which closed under a fifth of that difference. A second search, twice as hard and from another seed, ended over 0.05 eV a cell above or below the first in 3 of 78 plain overlayers, and in 33 of 76 rebuilt layers. Those 33 differed by a median 3% of the mean reaction energy (0.04 eV), and four by over 10%. On the same structures and one k-point, VASP differed from our DFT code by a mean 0.7% in both 173 reaction energies (0.01 eV) and 100 removal energies (0.03 eV). Lower structures can still have been missed. A rebuilt layer's shift of levels depends on the structure that its search ended in, which all the methods share. In 76 such layers a second search moved it by a mean 22% (0.24 eV) in r²SCAN+rVV10, and by up to 2 eV, with a change of sign. It moved 78 plain overlayers' shifts by a mean 4%, and seven of those by 0.05 to 0.5 eV.", "lowest_structure_in_r²SCAN+rVV10": "Back bonds broken in the cell: 20. Added atoms that lie beneath a neighbour: 5. Atoms other than H, N, O, S and halogens that lie over 1.2 Å from the starting places that they best match: 3 Ag (up to 4.6 Å; 3 lifted by over 1.5 Å, and at most 4.5).", "reaction_energies_eV (negative is downhill)": [{"reaction": "1/2 Br₂(g) → Br(surface)", "mean_from_the_starting_surface": {"r²SCAN+rVV10": -1.59, "RPBE": -0.91, "rev-vdW-DF2": -1.31}, "methods_on_its_sign": "they agree", "mean_from_8_to_12_in_the_cell": {"r²SCAN+rVV10": -0.68, "RPBE": -0.35, "rev-vdW-DF2": -0.54}}, {"reaction": "Br(g) → Br(surface)", "mean_from_the_starting_surface": {"r²SCAN+rVV10": -2.76, "RPBE": -2.03, "rev-vdW-DF2": -2.55}, "methods_on_its_sign": "they agree"}, {"reaction": "HBr(g) → Br(surface) + 1/2 H₂(g)", "mean_from_the_starting_surface": {"r²SCAN+rVV10": -1.07, "RPBE": -0.44, "rev-vdW-DF2": -0.87}, "methods_on_its_sign": "they agree"}], "taking_off_an_atom": {"about": "The energy to take one atom of the surface into the gas, alone or with ligands from within 5 Å. PET-MAD-S ranked up to 12 unlike atoms that have enough within that reach, mostly with only their own and the nearest others, and DFT relaxed what the easiest of those left behind. That had no further search, so each value is an upper bound on its reaction's energy in this cell. A lone atom was taken from a modified site. Bonds and moves are net changes, since a like atom can drop into the hole. Only these products were tried.", "from_this_surface": [{"leaves_as": "Ag(g)", "its_unpaired_electrons_in_r²SCAN+rVV10": 1, "energy_eV": {"r²SCAN+rVV10": 3.97, "RPBE": 2.94, "rev-vdW-DF2": 3.45}, "methods_on_the_sign": "they agree", "bonds_cut": {"Ag–Br": 4, "Ag–Ag": 1}, "atoms_tried": 2, "largest_move_of_the_rest_Å": 0.94}, {"leaves_as": "AgBr(g)", "its_unpaired_electrons_in_r²SCAN+rVV10": 0, "energy_eV": {"r²SCAN+rVV10": 2.4, "RPBE": 1.29, "rev-vdW-DF2": 2.04}, "methods_on_the_sign": "they agree", "bonds_cut": {"Ag–Ag": 2, "Ag–Br": 3}, "net_bonds_gained_by_the_rest": {"Ag–Ag": 2, "Ag–Br": -2}, "its_ligands": "It had 1 of its 1 ligand already.", "atoms_tried": 2, "largest_move_of_the_rest_Å": 2.06}], "from_the_starting_surface": [{"leaves_as": "Ag(g)", "its_unpaired_electrons_in_r²SCAN+rVV10": 1, "energy_eV": {"r²SCAN+rVV10": 3.69, "RPBE": 2.36, "rev-vdW-DF2": 3.23}, "methods_on_the_sign": "they agree", "bonds_cut": {"Ag–Ag": 8}, "atoms_tried": 1, "largest_move_of_the_rest_Å": 0.04}]}, "the_modified_layer": {"about": "All in r²SCAN+rVV10, as means over each group. For the surface's own atoms, two numbers are the values before and after the modification. Bonds are judged by distance. A back bond joins two of the starting surface's atoms, other than H and terminal groups, and counts as broken once it's 25% longer or another atom has gone into it. ICOHP (more negative for a stronger covalent bond, and not a bond energy) and the bond order ICOBI come from our DFT code's own, still provisional projection, and compare only between bonds of the same elements. Bader's charges are left out where their basins are in doubt. Löwdin's depend on the projection, and show only trends.", "added_atoms": [{"atoms": "5 Br, bonded to 4 Ag, with at least one of those over 0.6 Å above it", "height_over_those_Å": 0.81, "Bader_charge_e": -0.45, "Löwdin_charge_e": -0.48, "Br–Ag": {"length_Å": 2.827, "range_Å": [2.67, 3.1], "ICOHP_eV": -0.73, "ICOBI": 0.12}}, {"atoms": "3 Br, bonded to 4 Ag", "height_over_those_Å": 1.85, "Bader_charge_e": -0.39, "Löwdin_charge_e": -0.41, "Br–Ag": {"length_Å": 2.773, "range_Å": [2.69, 2.89], "ICOHP_eV": -0.82, "ICOBI": 0.15}}, {"atoms": "2 Br, bonded to 3 Ag", "height_over_those_Å": 1.29, "Bader_charge_e": -0.43, "Löwdin_charge_e": -0.45, "Br–Ag": {"length_Å": 2.682, "range_Å": [2.61, 2.78], "ICOHP_eV": -1.13, "ICOBI": 0.2}}, {"atoms": "2 Br, bonded to 2 Ag", "height_over_those_Å": 0.93, "Bader_charge_e": -0.42, "Löwdin_charge_e": -0.43, "Br–Ag": {"length_Å": 2.521, "range_Å": [2.49, 2.55], "ICOHP_eV": -1.8, "ICOBI": 0.37}}], "lowest_and_highest_added_atom_over_the_starting_top_Å": [0.19, 4.75], "mean_distance_to_the_nearest_like_added_atom_Å": {"Br": 3.57}, "the_surface's_atoms": [{"atoms": "3 Ag, bonded to 1 Br of the added atoms", "rise_Å": -0.03, "Bader_charge_e": [0.01, 0.14], "change_of_Löwdin_charge_e": 0.14, "back_bonds_an_atom": {"before": 10.7, "kept": 8.7, "broken": 2.0}, "kept_back_bonds": {"to": "Ag", "length_Å": [2.876, 2.89], "ICOHP_eV": [-0.6, -0.61], "ICOBI": [0.088, 0.093]}}, {"atoms": "11 Ag, bonded to 2 Br of the added atoms", "rise_Å": 0.04, "Bader_charge_e": [-0.02, 0.22], "change_of_Löwdin_charge_e": 0.27, "back_bonds_an_atom": {"before": 8.4, "kept": 7.7, "broken": 0.6}, "kept_back_bonds": {"to": "Ag", "length_Å": [2.871, 2.89], "ICOHP_eV": [-0.64, -0.58], "ICOBI": [0.102, 0.091]}}, {"atoms": "2 Ag, bonded to 3 Br of the added atoms", "rise_Å": 0.12, "Bader_charge_e": [-0.02, 0.28], "change_of_Löwdin_charge_e": 0.34, "back_bonds_an_atom": {"before": 8.0, "kept": 7.0, "broken": 1.0}, "kept_back_bonds": {"to": "Ag", "length_Å": [2.869, 2.929], "ICOHP_eV": [-0.64, -0.54], "ICOBI": [0.102, 0.085]}}, {"atoms": "1 lifted Ag, bonded to 3 Br of the added atoms", "rise_Å": 4.54, "Bader_charge_e": [-0.02, 0.42], "change_of_Löwdin_charge_e": 0.44, "back_bonds_an_atom": {"before": 8.0, "kept": 2.0, "broken": 6.0}, "kept_back_bonds": {"to": "Ag", "length_Å": [2.883, 2.916], "ICOHP_eV": [-0.77, -0.43], "ICOBI": [0.125, 0.076]}}, {"atoms": "2 lifted Ag, bonded to 4 Br of the added atoms", "rise_Å": 3.09, "Bader_charge_e": [-0.02, 0.47], "change_of_Löwdin_charge_e": 0.48, "back_bonds_an_atom": {"before": 8.0, "kept": 1.0, "broken": 7.0}, "kept_back_bonds": {"to": "Ag", "length_Å": [2.883, 2.916], "ICOHP_eV": [-0.77, -0.43], "ICOBI": [0.125, 0.076]}}], "broken_back_bonds_in_the_cell": 20}, "levels_eV": {"work_function_before_and_after": {"r²SCAN+rVV10": [4.28, 6.15], "RPBE": [4.05, 5.81], "rev-vdW-DF2": [4.53, 6.09]}, "its_change": {"r²SCAN+rVV10": 1.87, "RPBE": 1.76, "rev-vdW-DF2": 1.56}}, "other_structures": {"others_that_r²SCAN+rVV10_relaxed_to_within_0.01_to_0.2_eV_a_cell": 2, "some_with_other_sites_or_bonds (which needn't be the next lowest)": [{"r²SCAN+rVV10_energy_above_this_one_eV_a_cell": 0.23, "added_atoms": "4 Br bonded to 3 Ag; 3 Br bonded to 4 Ag; 3 Br bonded to 4 Ag, with at least one of those over 0.6 Å above it; 1 Br bonded to 2 Ag; 1 Br bonded to 5 Ag, with at least one of those over 0.6 Å above it. Broken bonds of the surface's own: 28. New ones: 1."}, {"r²SCAN+rVV10_energy_above_this_one_eV_a_cell": 1.88, "added_atoms": "8 Br bonded to 4 Ag; 4 Br bonded to 2 Ag. Broken bonds of the surface's own: 0."}]}, "structure": {"about": "Relaxed in r²SCAN+rVV10, in Cartesian Å, and without its 48 deepest atoms.", "cell": [[11.53, 0.0, 0.0], [0.0, 11.53, 0.0], [0.0, 0.0, 28.0]], "added": ["Br 11.48 2.30 14.87", "Br 3.46 5.82 14.87", "Br 10.62 6.67 12.83", "Br 8.26 2.82 12.25", "Br 2.94 9.04 12.25", "Br 8.27 9.03 12.13", "Br 5.59 0.18 12.04", "Br 11.43 0.01 12.03", "Br 5.76 5.87 12.03", "Br 2.77 2.99 11.93", "Br 1.77 6.38 10.31", "Br 10.91 4.00 10.31"], "others": ["Ag 1.74 4.02 14.67", "Ag 1.67 6.55 13.22", "Ag 10.74 4.09 13.22", "Ag 9.91 1.40 10.24", "Ag 4.37 7.38 10.24", "Ag 7.28 7.27 10.22", "Ag 10.02 10.02 10.22", "Ag 7.29 4.36 10.21", "Ag 10.16 7.14 10.21", "Ag 1.40 10.01 10.21", "Ag 4.31 4.37 10.17", "Ag 1.39 1.45 10.17", "Ag 7.12 1.50 10.16", "Ag 4.27 10.17 10.16", "Ag 4.24 1.52 10.13", "Ag 7.11 10.19 10.10", "Ag 5.83 5.81 8.19", "Ag 11.49 11.47 8.19", "Ag 8.67 8.63 8.16", "Ag 8.67 5.78 8.15", "Ag 11.52 8.62 8.15", "Ag 8.61 2.88 8.14", "Ag 2.88 8.68 8.14", "Ag 5.75 2.95 8.12", "Ag 2.81 0.01 8.12", "Ag 5.76 8.67 8.12", "Ag 8.62 0.00 8.12", "Ag 2.88 2.89 8.11", "Ag 5.71 0.05 8.10", "Ag 0.01 5.75 8.10", "Ag 2.99 5.75 8.03", "Ag 0.01 2.78 8.03"]}, "run_times": ["r²SCAN+rVV10 relaxation of the starting surface in our DFT code, with other functionals' single points (80 atoms): 1,541 s on 16 vCPUs (AMD EPYC).", "r²SCAN+rVV10 relaxations of a gas in our DFT code, with other functionals' single points, 6 runs (1 to 2 atoms): 29 to 625 s each on 8 vCPUs (AMD EPYC).", "relaxations with the treatment undone, on the learned potential PET-MAD-S (1.6): 38 s on 32 vCPUs (Intel Xeon).", "r²SCAN+rVV10 relaxations of the surfaces that products leave behind, in our DFT code, with other functionals' single points, 2 runs (79 to 91 atoms): 731 to 3,510 s each on 32 vCPUs (AMD EPYC).", "basin hopping on the learned potentials PET-MAD-XS and PET-MAD-S (1.6), 2 runs (92 atoms): 1,291 to 2,559 s each on 16 vCPUs (AMD EPYC, Intel Xeon).", "random changes to structures, with no calculation, 2 runs: 6 to 7 s each on 4 vCPUs (AMD EPYC).", "relaxations with a learned potential, and not DFT, 7 runs (92 atoms): 1 to 37 s each on one shared H100.", "r²SCAN+rVV10 relaxations of a coverage's candidates in our DFT code, with other functionals' single points (92 atoms): 5,261 s on 32 vCPUs (AMD EPYC)."]}